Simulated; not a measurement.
{"formula": "ReTcS4", "space_group": "P-1", "property": "refractive index and optical absorption", "method": {"name": "r²SCAN+rVV10 by independent particles, moved to HSE06's gap, without excitons, local fields, phonons or spin–orbit coupling", "program": "dft", "known_error": "In our tests on 54 crystals with direct gaps over 1.2 eV, it missed the refractive index measured below the gap by 3% on average, while Abbe numbers were about a quarter too high, and absorption near the edge was often only half the measured."}, "notes": ["Local fields would lower the index and the absorption most for light polarised perpendicular to its layers. In our tests on four layered semiconductors, that index less the one within the layers was 0.2 to 0.6 too high, so a large birefringence may be half the real one, and a small one many times too small or of the wrong sign. If p, d or f levels of Re form a band edge, spin–orbit coupling mixes them, which can brighten a weak or forbidden transition, though not one that parity forbids, and can shrink the spread between polarisations.", "The onsets share the error of HSE06's gap. In our tests on 150 semiconductors to which it gave 1 to 4 eV, HSE06 missed the measured gap by 0.3 eV on average, and was up to about 1 eV too narrow in ionic ones.", "Coordinates of k are in the reciprocal axes of the conventional cell."], "caution": "Some of these results are doubtful; see the notes after them.", "structure": {"cell": {"a": 6.366, "b": 6.46, "c": 6.428, "alpha": 91.49, "beta": 105.01, "gamma": 118.9}, "sites": [["Re", "2i", 0.0113, 0.2132, 0.0016], ["Tc", "2i", 0.4405, 0.1892, 0.0065], ["S", "2i", 0.2263, 0.8448, 0.7469], ["S", "2i", 0.2475, 0.1166, 0.2827], ["S", "2i", 0.2537, 0.6338, 0.1962], ["S", "2i", 0.2714, 0.3897, 0.7794]], "relaxed_in": "r²SCAN+rVV10", "starting_structure": "a calculated one from the Open Quantum Materials Database"}, "values": {"refractive_index_at_long_wavelengths": 3.48, "electronic_permittivity": 12.1, "refractive_index_at_589_nm": 4.34, "refractive_index_at_589_nm_by_polarisation": {"perpendicular to the ab plane": 3.11, "at 8° from b": 4.53, "at 21° from a": 5.12}, "birefringence_at_long_wavelengths": 0.916, "birefringence_at_589_nm": 2.016, "abbe_number": null, "onset_of_direct_absorption_at_1_per_μm_eV": 1.61, "onset_above_band_gap_eV": 0.05, "onset_of_direct_absorption_at_10_per_μm_eV": 2.2, "direct_absorption_at_589_nm_per_μm": 6.4, "efficiency_of_an_ideal_solar_cell_0.5_μm_thick_by_direct_absorption_percent": 28.7}, "ground_state": {"method": "r²SCAN+rVV10", "program": "dft", "energy_above_hull_meV_per_atom": 0, "magnetic_order": "none"}, "notes_on_the_results": {"notes": ["Every transition is moved up by 0.50 eV, which makes the least direct gap 1.60 eV, as in HSE06. The band gap in HSE06 is 1.55 eV, and without phonons nothing is absorbed between the two.", "The transition across r²SCAN+rVV10's least direct gap, at a point near k = (0.01, −0.13, 0.31), is weak: its Kane energy 2|p|²/m is 0.36 eV, as a mean over polarisations. The first transition at that point whose mean Kane energy is 1 eV or more lies 2.21 eV higher.", "Some polarisation reaches 1 per μm at 1.60 eV, and at 1.98 eV all of them do, a spread of 0.38 eV. The first polarisation lies at 43° from b and the last at 30° from c, 72° apart.", "Up to 9 eV, the mean ε₂, smoothed by 0.1 eV, has peaks of 14 at 2.7 eV and 13 at 5.2 eV.", "Light of 589 nm lies above the direct gap, so the index there is the real part of a complex one, which we haven't tested and which can change fast with the wavelength. The mean index rises by 0.3806 from 656 to 486 nm, for an Abbe number of 8.8, which doesn't count, since the crystal absorbs at or near those wavelengths.", "Sunlight (AM1.5G) offers 27.1 mA/cm² above the band gap of 1.55 eV, of which a film 500 nm thick on a mirror, with no reflection at its front, absorbs 24.9. With only the radiative loss of a perfect absorber with that gap, a film's efficiency would be 28.7%.", "Spin–orbit coupling, which is left out, narrows the least direct gap by 0.05 eV, and may move the onsets by as much.", "The remaining notes are on the crystal's structure and ground state.", "At its size, the gap in r²SCAN+rVV10 is typically 20 to 40% too narrow, by our tests, and can be under half the real one."]}, "run_times": {"this_property": ["HSE06 single point with band energies (12 atoms, 80 k-points, bands at 7 k-points): 45 s on 16 vCPUs (Intel Xeon).", "r²SCAN+rVV10 single point with independent-particle optics (12 atoms, 80 k-points, 118 bands, k·p interpolation between the k-points): 15 s on 16 vCPUs (Intel Xeon).", "r²SCAN+rVV10 single point with independent-particle optics (12 atoms, 80 k-points, 1 k-point for the optics, 37 empty bands): 33 s on 16 vCPUs (Intel Xeon).", "Together these used 25 vCPU-minutes."]}}